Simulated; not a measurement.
{"formula": "Mg2Ir5B2P", "space_group": "P4/mbm", "property": "Bader charges", "method": {"name": "r²SCAN, with Bader's analysis of the density", "program": "our DFT code", "known_error": "In our tests on over 100 crystals, our DFT code's and VASP's mean charges of an element differed by 0.01 e in the median, and by about 0.3 e at most, in perchlorates, where our DFT code's match a calculation with all the electrons."}, "notes": ["Sites are numbered by element in the order of the structure's list, and are given only where an element's atoms differ by 0.05 e or more.", "A Bader charge is not an oxidation state: in a salt it's usually smaller, and in an alloy it also counts how the atoms share the space.", "Our own script averages the atoms' charges, and gives any maximum of the density on a bond between two like atoms of a non-metal or metalloid to those atoms.", "Electrons between the atoms, as in an electride, count as an atom's unless the density has a maximum there.", "The values leave out spin–orbit coupling."], "structure": {"cell": {"a": 9.286, "c": 2.925}, "sites": [["Mg", "4g", 0.1741, 0.6741, 0], ["Ir", "2c", 0, 0.5, 0.5], ["Ir", "8j", 0.0731, 0.2089, 0.5], ["B", "4g", 0.3735, 0.8735, 0], ["P", "2a", 0, 0, 0]], "relaxed_in": "r²SCAN", "starting_structure": "a calculated one from the Open Quantum Materials Database"}, "values": {"mean_charges_e": {"Mg": 1.66, "Ir": -0.69, "B": 0.09, "P": -0.04}, "charges_of_unlike_sites_e": {"Ir1": -0.84, "Ir2": -0.66}, "mean_basin_volumes_Å3": {"Mg": 5.0, "Ir": 18.2, "B": 6.5, "P": 12.0}}, "ground_state": {"method": "r²SCAN", "program": "our DFT code", "energy_above_hull_meV_per_atom": 8, "magnetic_order": "none"}, "run_times": {"this_property": ["Our DFT code, r²SCAN single point with Bader charges (20 atoms, 352 k-points): 24 s on 16 vCPUs (AMD EPYC)."]}}